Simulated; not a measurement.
{"what": "The least recoil energy that knocks HfF₂(OH₂) off a surface, as in sputtering and in the ion step of plasma atomic layer etching", "surface": "a rearranged form of amorphous HfO₂ with F, then modified (added HF: 4 in the cell, or 3.3 per nm²)", "kick": "It's given to the group HfF₂(OH₂), led by its Hf, along the outward normal. All its atoms get the same velocity, whereas a real collision usually hits one. Of a recoil of the Hf alone, only 76% would be the motion of the group as a whole, so its threshold could be quite different.", "series": "Other records change the material, its ending, the modifier, its coverage, the kicked atoms or the angle.", "method": "Born–Oppenheimer molecular dynamics in plane-wave PAW DFT, with r²SCAN in VASP, a cutoff of 400 eV and no dipole correction. It has Γ alone, Gaussian smearing of 0.08 eV, whose free energy it follows, and the PAW files F, H, Hf_pv and O.", "search": "The kicked atoms are given one common velocity, and the rest start still, at 0 K. Velocity Verlet moves them on VASP's forces, with no thermostat and a time step that keeps each move under about 0.1 Å. As bonds stretch, the electrons are solved again from spin-polarised starts, and a lower state is taken. A trial near the threshold then goes back to about where that state became the lower. The energy that it still gains is added to the outward motion of the kicked atoms and their ligands. A trial ends once the leading atom has turned back, or has come clear, with whatever it carries, by 2.5 Å more than the covalent radii's sum and at least 4 Å, or by 0.8 Å less once it's over the whole slab and pulled by under 0.2 eV/Å. One that does neither in 1.6 ps or 700 steps, or that nears the slab's next image, counts as not leaving. One that is clear counts as leaving if it has energy to spare. That is its kinetic energy along the normal, less the binding that remains and the numerical drift of the total energy, of which a hot molecule, or one with atoms that weren't kicked, is charged only its rise's share. The binding comes from the slab and the fragment calculated apart, each neutral and as it stands. Kicks are tried until one that takes it off and one that doesn't lie within 6%. That assumes that a stronger kick never does less, which can fail where the atom runs into others or can take them with it. Where that seemed likely, a weaker kick was tried too.", "limits": "This is one site and one direction, and counts only the first flight. What leaves is taken to be neutral, and the electrons stay in their lowest state that was found. Their total spin is free to change, which a real flight may be too quick for, and would then cost more. There are no vibrations, which would spread the threshold, and no spin–orbit coupling, which would lower it for a heavy open-shell atom. It isn't the ion energy at which sputtering begins, since an ion passes on only part of its energy, and that has to be turned outwards.", "check_against_measurements": "Three thresholds in r²SCAN were checked against electron-beam damage. A threshold's largest part is the energy to free an atom, which was checked by 24 elements' cohesive energies, without zero-point or spin–orbit terms. In r²SCAN those are a mean of 0.36 eV (6%) off, and the differences between elements 0.51 eV (25%), of which 94% have the right sign. The three thresholds meet the marks that were set beforehand, and those differences miss theirs, of 20%. Neither check has a surface of this sort, so it's unchecked.", "slab": "Hf₂₈F₁₂H₁₀O₅₅, over 119 Å². The slab was cut from a glass that the learned potential PET-MAD-S 1.6 quenched from the melt, and that r²SCAN+rVV10 relaxed to zero stress. Its lower part is held, and carries three split water molecules. That potential placed the water, and annealed the slab, and r²SCAN+rVV10 then chose among several forms. The top's F atoms took the places of the hydroxyls from four split water molecules. This is one patch of 1.2 nm² of one glass, whose sites differ from each other and from other patches'. All that, and any count in its name, describes the surface as it was first made. A further search with nothing added, on learned potentials and then in DFT, found a rearranged form, which is the start here. Its energy against the first, in eV a cell, is -0.29 in r²SCAN+rVV10, -0.28 in RPBE and -0.23 in rev-vdW-DF2. Back bonds broken: 5 Hf–F and 4 Hf–O. New ones: 3 Hf–O and 4 Hf–F. A real surface needn't have this form. The modified layer is the lowest, in r²SCAN+rVV10 in our DFT code, of those that learned potentials proposed after 7,549 trial structures. A plasma leaves a layer that is less ordered, and often thicker. Its lattice is r²SCAN+rVV10's, from our DFT code. Its free atoms were relaxed in r²SCAN in VASP, to a largest force of 0.03 eV/Å.", "threshold_in_r²SCAN": {"between_eV": [12.36, 13.04], "found": "where the spare energy vanishes, by interpolation", "the_Hf_leaves_just_above_it_as": "HfF₃(OH₂)"}, "doubts": ["Some of these results are doubtful; see the notes after them."], "the_kicked_atoms": {"about": "In r²SCAN, before the kick. Bonds are judged by distance, up to 1.25 times the covalent radii's sum, but none is counted between a compound's cations, and only one for an H on a non-metal. Bader's charges scatter by about 0.1 e between like atoms.", "kicked_mass_Da": 234.5, "depth_of_the_Hf_under_the_highest_atom_Å": 1.57, "bonds_to_the_rest_Å": {"Hf–F": [2.06, 2.16, 2.19, 2.21]}, "bonds_within_the_group_Å": {"Hf–O": [2.19], "Hf–F": [1.88, 1.92], "O–H": [0.97, 1.0]}, "Bader_charges_e": {"the_kicked_Hf": 2.77, "the_whole_group": 1.5, "mean_of_the_atoms_that_hold_it": {"F": -0.75}}, "the_slab's_gap_on_these_k_points_eV": 4.41}, "frozen_removal_energy": {"about": "The energy to take the kicked atoms far away with every atom frozen, theirs and the slab's, as single points on the r²SCAN structure. The slab and the free atoms are each neutral, and each the lowest that a few starting spins led to. The other methods start from r²SCAN's electronic states, and only rVV10 has long-range dispersion. Nothing relaxes, so it's more than a desorption energy.", "eV": {"r²SCAN": 15.74, "r²SCAN+rVV10": 16.11, "PBEsol": 14.94, "RPBE": 13.27, "HSE06": 16.1}, "the_methods": "agree that it costs energy", "spread_eV": 2.85, "spread_%_of_r²SCAN's": 18.1, "moments_in_r²SCAN_μB": {"free HfF₂(OH₂)": 0, "the slab that is left": 1.95}}, "trials_in_r²SCAN": [{"kick_eV": 10.9, "outcome": "HfF₃(OH₂) comes clear, but would fall back", "after_fs": 466, "steps_calculated": 317, "highest_rise_of_the_group's_centre_Å": 5.73, "binding_that_remains_eV": 2.08, "spare_eV": -1.73, "gained_by_changes_of_spin_state_eV": 0.03, "drift_of_the_total_energy_%_of_the_kick": 3.4}, {"kick_eV": 12.36, "outcome": "HfF₃(OH₂) comes clear, but would fall back", "after_fs": 324, "steps_calculated": 228, "highest_rise_of_the_group's_centre_Å": 5.69, "kinetic_energy_along_the_normal_eV": 2.32, "binding_that_remains_eV": 3.25, "spare_eV": -0.97, "gained_by_changes_of_spin_state_eV": 0.03, "drift_of_the_total_energy_%_of_the_kick": 1.0}, {"kick_eV": 13.04, "outcome": "HfF₃(OH₂) leaves", "after_fs": 220, "steps_calculated": 155, "highest_rise_of_the_group's_centre_Å": 4.58, "kinetic_energy_along_the_normal_eV": 3.45, "binding_that_remains_eV": 1.27, "spare_eV": 2.09, "gained_by_changes_of_spin_state_eV": 0.03, "drift_of_the_total_energy_%_of_the_kick": 2.1}, {"kick_eV": 13.4, "outcome": "HfF₃(OH₂) leaves", "after_fs": 210, "steps_calculated": 140, "highest_rise_of_the_group's_centre_Å": 4.54, "kinetic_energy_along_the_normal_eV": 3.78, "binding_that_remains_eV": 1.2, "spare_eV": 2.51, "gained_by_changes_of_spin_state_eV": 0.01, "drift_of_the_total_energy_%_of_the_kick": 1.6}, {"kick_eV": 22.33, "outcome": "HfF₃(OH₂) leaves", "after_fs": 122, "steps_calculated": 83, "highest_rise_of_the_group's_centre_Å": 4.18, "kinetic_energy_along_the_normal_eV": 12.46, "binding_that_remains_eV": 2.12, "spare_eV": 10.16, "gained_by_changes_of_spin_state_eV": 0.01, "drift_of_the_total_energy_%_of_the_kick": 1.5}], "the_slowest_flight_that_left": {"about": "In r²SCAN, after the kick of 13.04 eV. The rise, the kinetic energy and the pull are along the normal, for the centre of mass of the kicked atoms with any ligands that hung on them, less any that have broken away. Their moment is that within the PAW spheres, which hold only part of it.", "columns": ["fs", "rise_Å", "kinetic_energy_eV", "the_cell's_potential_energy_eV", "pull_back_eV_per_Å", "moment_μB"], "rows": [[16.3, 0.52, 11.49, 1.43, 4.81, 0.0], [34.3, 1.04, 8.69, 3.47, 5.75, 0.0], [53.8, 1.52, 6.16, 4.26, 4.27, 0.0], [76.3, 2.0, 5.41, 5.3, 0.74, 0.0], [101.8, 2.52, 4.48, 6.92, 1.91, 0.0], [128.8, 3.02, 4.09, 7.09, -0.29, 0.0], [155.8, 3.5, 3.63, 7.72, 1.38, 0.0], [185.8, 4.01, 3.61, 7.23, -0.45, 0.18], [215.8, 4.51, 3.15, 7.55, 1.04, 0.27]], "hardest_pull_eV_per_Å": 5.75, "at_a_rise_of_Å": 1.04, "as_HfF₃(OH₂)_comes_clear": {"angle_from_the_normal_deg": 1, "kinetic_energy_of_its_sideways_motion_eV": 0.0, "kinetic_energy_of_its_rotation_and_vibration_eV": 1.04, "kinetic_energy_of_the_slab_eV": 1.46, "largest_move_of_an_atom_of_the_slab_Å": 2.67}}, "tests_of_the_method": {"The frozen removal energy in r²SCAN on a shifted 2×2 mesh": {"eV": 15.75, "difference_eV": 0.01, "difference_%": 0.1}}, "structure": {"about": "In Å, with atoms counted from 0.", "cell": [[11.045, 0.0, 0.0], [-0.301, 10.819, 0.0], [0.0, 0.0, 27.1]], "symbols": ["O", "O", "O", "Hf", "Hf", "O", "O", "O", "Hf", "O", "Hf", "Hf", "O", "O", "O", "O", "O", "Hf", "O", "Hf", "Hf", "O", "O", "O", "O", "O", "O", "Hf", "O", "O", "Hf", "O", "Hf", "Hf", "O", "Hf", "O", "O", "O", "Hf", "O", "H", "H", "O", "H", "H", "O", "H", "H", "O", "Hf", "O", "O", "O", "O", "O", "Hf", "Hf", "O", "O", "Hf", "O", "O", "Hf", "O", "O", "O", "O", "Hf", "O", "Hf", "O", "Hf", "O", "O", "O", "O", "Hf", "Hf", "Hf", "Hf", "O", "O", "F", "O", "Hf", "O", "O", "F", "O", "Hf", "F", "F", "F", "F", "F", "F", "H", "H", "H", "F", "F", "H", "F", "F"], "positions": [[4.261, 1.958, 4.916], [9.528, 8.735, 4.066], [10.165, 4.413, 4.75], [1.026, 4.792, 4.981], [-0.088, 9.996, 4.558], [4.146, 7.474, 2.655], [6.901, 8.256, 4.61], [1.971, 3.436, 3.627], [3.057, 7.979, 4.209], [5.046, 4.194, 6.951], [2.333, 1.742, 4.914], [5.618, 2.347, 6.356], [9.872, 0.572, 5.287], [7.57, 2.533, 5.751], [1.544, 9.102, 3.87], [0.983, 5.385, 6.872], [2.018, 6.307, 4.3], [8.725, 8.243, 5.782], [9.403, 6.454, 6.39], [8.717, 4.309, 6.109], [5.617, 9.168, 6.042], [10.53, 9.066, 6.431], [4.279, 2.08, 8.061], [5.564, 0.263, 6.567], [1.72, 0.124, 5.932], [3.958, 7.954, 6.117], [6.887, 7.56, 6.973], [8.797, 1.012, 6.78], [7.66, 9.826, 6.836], [9.74, 2.813, 7.216], [-0.152, 6.857, 7.828], [7.726, 4.499, 7.956], [0.732, 10.249, 7.7], [0.517, 3.438, 7.92], [1.548, 3.061, 6.13], [6.206, 5.764, 7.69], [1.466, 8.172, 7.661], [6.846, 1.814, 8.203], [5.192, 9.052, 8.168], [3.387, 7.977, 8.179], [6.962, 5.309, 5.578], [6.879, 6.044, 4.958], [6.892, 8.544, 3.691], [1.034, 0.885, 3.479], [0.503, 1.544, 3.021], [2.618, 3.776, 3.006], [4.565, 9.685, 4.312], [4.377, 10.627, 4.22], [3.936, 6.808, 2.0], [4.172, 6.144, 8.315], [3.964, 3.916, 8.756], [9.392, 8.089, 8.786], [9.988, 0.181, 8.222], [10.35, 5.062, 8.667], [5.779, 4.386, 9.576], [2.768, 10.192, 8.519], [5.297, 0.324, 8.65], [7.326, 8.689, 8.81], [0.979, 1.505, 8.349], [3.867, 2.96, 10.659], [7.509, 3.137, 9.612], [-0.048, 3.12, 10.3], [0.447, 6.901, 9.992], [5.045, 6.299, 13.502], [6.79, 6.821, 9.45], [0.434, 9.852, 9.728], [4.375, 0.336, 10.417], [6.705, 10.435, 9.62], [10.729, 1.024, 9.965], [8.361, 4.718, 10.754], [10.361, 5.119, 10.639], [8.831, 1.767, 10.223], [2.319, 10.188, 10.596], [2.037, 4.011, 9.186], [6.451, 2.058, 11.016], [7.938, 8.572, 10.895], [2.933, 8.19, 10.22], [10.037, 8.573, 10.692], [7.503, 6.598, 11.361], [7.843, 0.393, 11.392], [4.704, 1.601, 12.006], [1.535, 1.161, 10.978], [9.526, 10.475, 11.251], [6.078, -0.014, 12.407], [1.063, 4.999, 11.774], [1.926, 3.16, 11.144], [9.539, 6.782, 11.633], [5.928, 4.687, 14.688], [3.338, -0.117, 12.512], [0.926, 8.616, 11.993], [2.024, 6.821, 11.365], [3.163, 7.299, 12.99], [2.857, 2.468, 12.839], [5.42, 2.388, 13.666], [3.709, 4.926, 13.528], [3.488, 5.605, 10.86], [5.015, 7.346, 15.067], [6.873, 4.724, 14.886], [5.61, 4.721, 10.492], [11.999, 8.916, 12.914], [5.576, 7.523, 11.937], [5.994, 5.133, 11.947], [5.704, 3.765, 14.371], [8.381, 1.17, 13.069], [7.232, 6.61, 13.433]], "held_atoms": [0, 1, 2, 3, 4, 5, 6, 7, 8, 9, 10, 11, 12, 13, 14, 15, 16, 17, 18, 19, 20, 21, 22, 23, 24, 25, 26, 27, 28, 29, 30, 31, 32, 33, 34, 35, 36, 37, 38, 39, 40, 41, 42, 43, 44, 45, 46, 47, 48], "kicked_atoms": [63, 87, 97, 102, 94, 96], "direction_of_the_kick": [0, 0, 1], "moves_of_over_0.2_Å_by_the_end_of_the_trial_at_13.04_eV": {"Hf 63": [0.14, 0.03, 4.74], "O 87": [-0.61, -0.53, 3.12], "O 89": [-0.09, 0.2, -0.08], "F 91": [-0.77, 0.08, 0.47], "F 92": [-0.01, 0.24, 0.02], "F 93": [-0.18, -0.37, 0.18], "F 94": [-0.3, 0.93, 5.04], "F 95": [-0.22, -0.2, 0.12], "F 96": [0.01, 0.57, 4.1], "H 97": [-0.77, -0.74, 2.36], "H 98": [0.03, 0.34, -0.11], "F 100": [2.11, -0.77, 1.45], "F 101": [-0.32, 1.01, -0.42], "H 102": [-0.81, -0.45, 3.68], "F 103": [-0.04, -0.21, 0.1], "F 104": [-0.14, -0.45, 4.2]}}, "notes_on_the_results": {"doubts": ["At 12.36 eV, HfF₃(OH₂) came clear with no moment, though it has an odd number of electrons when neutral. So it's probably an ion there, and the binding that remains, 3.25 eV (26% of the kick), includes the cost of making it neutral. As an ion, it may leave after a weaker kick."]}, "run_times": ["r²SCAN relaxation in VASP (105 atoms): 378 s on 32 vCPUs (AMD EPYC).", "single point in VASP (r²SCAN), 9 runs (98 to 105 atoms): 83 to 1,499 s each on 32 vCPUs (AMD EPYC, Intel Xeon).", "single points of a free atom or molecule in VASP, in several spin states (r²SCAN), 6 runs (6 to 7 atoms): 194 to 497 s each on 16 vCPUs (AMD EPYC, Intel Xeon).", "a leg of a r²SCAN trajectory in VASP, 25 runs (105 atoms): 565 to 5,261 s each on 32 vCPUs (AMD EPYC, Intel Xeon).", "single points in VASP (r²SCAN, r²SCAN+rVV10, PBEsol, RPBE), 2 runs (99 to 105 atoms): 215 to 980 s each on 32 vCPUs (AMD EPYC, Intel Xeon).", "single points of a free atom or molecule in VASP, in several spin states (r²SCAN, r²SCAN+rVV10, PBEsol, RPBE) (6 atoms): 521 s on 16 vCPUs (AMD EPYC).", "r²SCAN single point in VASP, with Bader's charges by critic2 (105 atoms): 103 s on 32 vCPUs (AMD EPYC).", "single points in VASP (r²SCAN, HSE06), 2 runs (99 to 105 atoms): 1,118 to 5,034 s each on 32 vCPUs (AMD EPYC, Intel Xeon).", "single points of a free atom or molecule in VASP, in several spin states (r²SCAN, HSE06) (6 atoms): 621 s on 16 vCPUs (AMD EPYC)."]}